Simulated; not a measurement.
{"formula": "CuSbSe2", "space_group": "Pnma", "property": "point defect", "of": {"defect": "interstitial Sb"}, "method": {"name": "HSE06 supercell at one k-point, with the atoms held where r²SCAN+rVV10 left them after a search in PBEsol, and corrected for its size", "program": "VASP 6.6.1, with our DFT code for the band gap and the permittivities, and pydefect 0.10.1 for the correction", "known_error": "This sort of defect wasn't checked systematically, but donors' levels deeper than 0.1 eV were 0.3 eV from measured ones on average, and anion vacancies' 0.5 eV."}, "notes": ["Charges from +3 to +1 were calculated, in a supercell of 64 atoms whose images lie 10.2 Å apart. There, at one mean-value k-point, away from Γ, VASP relaxed twelve defect structures with PBEsol, and then, with r²SCAN+rVV10, the best at each charge that the defect held. A relaxation stops, often at its first step in the second functional, once it is predicted to gain under 4 meV more in the first or 8 meV in the second, and that gain is counted. One that runs out of steps may have up to 50 meV left. The size correction (after Kumagai and Oba) uses a static permittivity of 16 to 55 by axis.", "Only its likeliest places were calculated, so a lower one may have been missed. Only the nearest neighbours are listed, so longer bonds may be left out.", "The remaining notes are on the crystal's structure and ground state.", "r²SCAN+rVV10 puts Cu's and Ag's filled d levels too high, so such a compound's gap is typically 0.6 to 1.1 eV too narrow, and can close."], "caution": "Some of these results are doubtful; see the notes after them.", "values": {"host_band_gap_eV": 1.21, "stable_charges": null, "transition_levels": [{"charges": "+3/+1", "above_valence_band_eV": 0.44, "below_conduction_band_eV": 0.76}, {"charges": "+1/0", "above_valence_band_eV": null, "below_conduction_band_eV": null}]}, "structure": {"cell": {"a": 6.347, "b": 3.969, "c": 14.923}, "sites": [["Cu", "4c", 0.2462, 0.25, 0.1716], ["Sb", "4c", 0.2749, 0.25, 0.9404], ["Se", "4c", 0.1213, 0.25, 0.3236], ["Se", "4c", 0.3756, 0.25, 0.5972]], "relaxed_in": "r²SCAN+rVV10", "starting_structure": "a calculated one from the Materials Project"}, "ground_state": {"method": "r²SCAN+rVV10", "program": "our DFT code", "energy_above_hull_meV_per_atom": 0, "magnetic_order": "none"}, "notes_on_the_results": {"notes": ["VASP then ran HSE06 on two of the defect's structures and on the perfect cell, with the atoms held. Those are the states that were stable in r²SCAN or might become so, and the hybrid hasn't tested any other charge. The valence-band top is the perfect cell's highest level, moved by r²SCAN's step from its k-point to the true top, and the gap of 1.2 eV is HSE06's by our DFT code. These values leave out spin–orbit coupling, which narrows the ground state's gap by 0.04 eV.", "The study in r²SCAN has these doubts. No charge more negative than +1 was calculated. The defect may rearrange again to take more carriers, so which of those are stable isn't known. The hybrid ran only on its structures, so a level beside a charge of 0 isn't settled here either.", "As the Fermi level rises through the gap, the defect's charge seems to go from +3 to +1, then 0. (+3/+1) lies 0.44 eV above the valence-band top and 0.76 eV below the conduction-band bottom. It takes more than one electron at once, and there the charge +2 lies at most 0.44 eV higher (which is what a free hole adds to the charge of +1), so the size of any negative U isn't known. (+1/0) is shallow: no supercell had that charge, and a hydrogen-like model with a calculated band mass of 0.51 free-electron masses binds it by roughly 0.01 eV. No negative state was found to be stable in the gap.", "Counting from the valence-band top, the study from r²SCAN+rVV10's energies, in the same gap, has (+3/+1) at 0.49 eV; (+1/0) shallow, about 0.01 eV from the conduction-band bottom by a hydrogen-like model. Not all of that study's levels are settled.", "At a charge of +3, it has 4 Cu at 2.67 to 3.07 Å and 6 Se at 2.81 to 3.12 Å. At a charge of +1, it has 5 Se at 2.62 to 3.19 Å, 4 Cu at 2.75 to 3.13 Å and 1 Sb at 2.82 Å, and one Se atom has moved 0.9 Å away from it.", "No run was made at a charge of 0, so a deeper state there isn't ruled out. No run was made at a negative charge, since the search stops where PBEsol shows no level of the defect's own for more electrons, so such a state isn't ruled out. The search stops at a charge of +3, though the defect has more electrons to lose. So a level may be missing where the Fermi level is low."]}, "run_times": {"this_property": ["Our DFT code, r²SCAN single point, 2 runs (16 atoms): 11 s (24 k-points) and 31 s (112 k-points) on 4 vCPUs (AMD EPYC).", "Our DFT code, r²SCAN single point with band energies, 3 runs (16 atoms, 72 k-points): from 9 s (bands at 32 k-points) to 17 s (bands at 95 k-points) on 16 vCPUs (AMD EPYC), summing to 36 s.", "Our DFT code, r²SCAN single point with band energies, 2 runs (16 atoms): 22 s (72 k-points, bands at 6 k-points) and 24 s (64 k-points, bands at 4 k-points) on 4 vCPUs (AMD EPYC).", "Our DFT code, HSE06 single point with band energies (16 atoms, 64 k-points, bands at 3 k-points): 3.3 min on 32 vCPUs (AMD EPYC).", "Our DFT code, HSE06 single point (16 atoms, 64 k-points): 2.2 min on 32 vCPUs (AMD EPYC).", "Our DFT code, r²SCAN DFPT Γ-point phonons, permittivity and Born charges with their ground state (16 atoms, 72 k-points, 200-point k-mesh for the density and further k-points of its own for the field's response): 6.0 min on 16 vCPUs (AMD EPYC).", "pydefect, finite-size charge corrections, 16 runs: 2 to 3 s each on 4 vCPUs (AMD EPYC), summing to 39 s.", "Its runs, timed or not, include those on the perfect crystal, and the semilocal search for the defect's structures."]}}